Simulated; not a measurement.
{"formula": "Ni7GeSb2", "space_group": "I4/mmm", "property": "electric field gradients and quadrupole couplings", "method": {"name": "r²SCAN", "program": "our DFT code", "known_error": "In our tests on 74 crystals, 83 quadrupole couplings of various elements lay typically 10% from the measured ones, and within 25% four times in five, though small ones can be far off."}, "notes": ["The gradients are for atoms at rest. Vzz is the tensor's principal value of largest size. A coupling is the size of eQVzz/h, for the isotope's tabulated quadrupole moment Q (Stone, IAEA, INDC(NDS)-0833, 2021). A site's number counts its element's sites in the structure's order.", "Spin–orbit coupling is left out, which can move the gradients at and beside Sb. In our tests it moved some heavy elements' by next to nothing, and Bi's in Bi₂Se₃ by over half."], "caution": "Some of these results are doubtful; see the notes after them.", "values": {"sites": {"Ni1": {"Vzz_1e21_V_per_m2": -4.18, "asymmetry": 0.0, "isotope": "61Ni", "quadrupole_coupling_size_MHz": 16.4, "highest_NQR_line_MHz": 8.19}, "Ni2": {"Vzz_1e21_V_per_m2": 3.19, "asymmetry": 0.0, "isotope": "61Ni", "quadrupole_coupling_size_MHz": 12.5, "highest_NQR_line_MHz": 6.25}, "Ni3": {"Vzz_1e21_V_per_m2": 2.89, "asymmetry": 0.19, "isotope": "61Ni", "quadrupole_coupling_size_MHz": 11.3, "highest_NQR_line_MHz": 5.69}, "Ge": {"Vzz_1e21_V_per_m2": -2.02, "asymmetry": 0.0, "isotope": "73Ge", "quadrupole_coupling_size_MHz": 9.55, "highest_NQR_line_MHz": 1.59}, "Sb": {"Vzz_1e21_V_per_m2": -10.7, "asymmetry": 0.0, "Vzz_axis": "along c", "isotope": "121Sb", "quadrupole_coupling_size_MHz": 140, "highest_NQR_line_MHz": 42.0}}}, "structure": {"cell": {"a": 3.602, "c": 21.107}, "sites": [["Ni", "2a", 0, 0, 0], ["Ni", "4d", 0, 0.5, 0.25], ["Ni", "8g", 0, 0.5, 0.0798], ["Ge", "2b", 0, 0, 0.5], ["Sb", "4e", 0, 0, 0.165]], "relaxed_in": "r²SCAN", "starting_structure": "a calculated one from the Alexandria database"}, "ground_state": {"method": "r²SCAN", "program": "our DFT code", "energy_above_hull_meV_per_atom": 78, "magnetic_order": "none"}, "notes_on_the_results": {"notes": ["By Löwdin's projections, Sb's p orbital along the axis of Vzz holds 1.30 electrons, and the two across it 1.19 each on average. These counts move charge from anions to cations, so they compare only between sites with like neighbours, and to about 0.03 electron. In our tests an imbalance of under 0.2 electron followed the gradient poorly.", "The gradient at Ni1, Ni2 and Ni3 is less sure than the known error says. In our repeats of gradients over 0.3 × 10²¹ V/m² that passed our other checks, our DFT code's and VASP's sizes differed by over a quarter at 17 of 48 sites of Ni and 12 of 44 of Ir, against 4% of all others.", "At Ni1, Ni2, Ni3 and Ge, a coarser mesh of k-points may change the gradient by up to a quarter, or by 0.04 × 10²¹ V/m² where it is small."]}, "run_times": {"this_property": ["Our DFT code, r²SCAN single point with electric field gradients (10 atoms, 3,125 k-points): 33 s on 16 vCPUs (Intel Xeon).", "Our DFT code, r²SCAN single point with electric field gradients (10 atoms, 1,323 k-points): 79 s on 4 vCPUs (Intel Xeon).", "Our DFT code, r²SCAN single point (10 atoms, 675 k-points): 53 s on 4 vCPUs (Intel Xeon).", "Together these used 18 vCPU-minutes."]}}